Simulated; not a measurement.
{"guest": "B", "face": "CsCl-type RuSi(110)", "about": "B in place of Si, from the face inwards. That bears on whether it gathers at the face of a growing film of RuSi, or is buried in it. The face was cut from the crystal with a = 2.93 Å, with Ru and Si outermost.", "method": "Plane-wave PAW DFT in VASP 6.6.1, with its usual datasets at 450 eV. rev-vdW-DF2 made the structures, from the proposals of the learned potential PET-MAD. RPBE, BEEF-vdW and r²SCAN+rVV10 are single points on those, with all lengths scaled to each one's own lattice. The face is an ideal one, in a small cell with no other defect, and energies are electronic unless they say otherwise. The slab is Ru36Si36, 10.4 Å thick with its lowest 24 atoms held, in a cell of 0.73 nm² by 23.9 Å. Its k-mesh is 3×3 for structures and 4×4 shifted for energies, which are extrapolated from a Gaussian smearing of 0.2 eV, and have a dipole correction. The slab's runs have no spin, and each state was tested for a magnet from one start in rev-vdW-DF2. Against rev-vdW-DF2's, lengths are +0.6% in RPBE, +0.3% in BEEF-vdW, -0.6% in r²SCAN+rVV10. The guest is counted from BH3 less 3/2 H2, in the gas, and the atom that it replaces from solid Si, which needn't be in equilibrium with this compound.", "search": "One Si atom was replaced in each of 3 of its planes. At each site, PET-MAD relaxed 32 starts up to 1.5 Å off the site, and DFT the lowest one or two that stayed within 2.4 Å of it and left the other atoms on theirs. Any structure in which whole planes of the film had slid was set aside, even if lower, since these values are for the unfaulted film. The guest may be lower between the atoms, on top of the face, or where a neighbour has filled the site, none of which is sought here, and nor is any barrier.", "known_errors": ["Our check against measurements, mostly quoted ones, had only lone atoms in pure metals, with no halogen and only two on a lattice site. It added the interstitials' zero-point energies. For the deepest H's energy against the enthalpy of solution in the bulk, in 14 cases (H), rev-vdW-DF2 was off by a mean 0.11 eV (24% of their mean size), and by 21% in the changes between them, which met our mark. The first figure is 42% in RPBE, 52% in BEEF-vdW and 23% in r²SCAN+rVV10. For the face's state against the deepest, beside the enthalpy of segregation, in 15 cases (C, S, Si and H), rev-vdW-DF2 was off by a mean 0.29 eV (23% of their mean size), and by 56% in the changes between them, which missed our mark. The first figure is 25% in RPBE, 25% in BEEF-vdW and 30% in r²SCAN+rVV10. Those on a lattice site were off by 0.70 eV (50%) and 0.75 eV (79%), against measurements that we had marked beforehand as weak.", "In random samples, the differences between a case's states and tops moved by a mean 0.01 eV (1% of their mean size) and at most 0.10 eV, in 174 cases, with two more k-points each way in rev-vdW-DF2. Lone atoms' formation energies then moved by a mean 0.01 eV (1% of their mean size) and at most 0.14 eV, in 171 cases. The Bader charges' grid wasn't tested.", "Our DFT code, a second code with its own datasets, differed on the energies between states and tops by a mean 0.02 eV (1% of their mean size) and at most 0.14 eV, in 122 cases, and in r²SCAN+rVV10 by a mean 0.02 eV (1% of their mean size) and at most 0.15 eV, in 122 cases. It didn't repeat the formation energies.", "On lattice sites, a larger slab moved those differences in rev-vdW-DF2 by a mean 0.11 eV (13% of their mean size) and at most 0.53 eV, in 18 cases, and the formation energies by a mean 0.09 eV (5% of their mean size) and at most 0.59 eV, in 20 cases.", "Between the atoms, a larger slab moved those differences in rev-vdW-DF2 by a mean 0.08 eV (4% of their mean size) and at most 0.37 eV, in 9 cases, and the formation energies by a mean 0.05 eV (4% of their mean size) and at most 0.20 eV, in 9 cases.", "With three times the starts, on the same potential, 1 of 119 states and 1 of 15 tops were new or over 0.05 eV lower."], "sites": [{"site_under_the_outermost_atoms_Å": 0.0, "the_guest_lies": "in the site", "formation_energy_eV": {"rev-vdW-DF2": 1.09, "RPBE": 1.26, "BEEF-vdW": 1.21, "r²SCAN+rVV10": 1.26, "range": "0.17 eV, 14% of their mean size", "signs": "agree"}, "energy_over_that_at_4.2_Å_eV": {"rev-vdW-DF2": 0.5, "RPBE": 0.46, "BEEF-vdW": 0.4, "r²SCAN+rVV10": 0.52, "range": "0.12 eV, 26% of their mean size", "signs": "agree"}, "in_rev-vdW-DF2": {"move_off_the_site_Å": 0.48, "height_over_the_clean_face's_outermost_atoms_Å": -0.46, "nearest_neighbours_Å": {"Ru": [2.27, 2.29, 2.29, 2.31, 2.6, 2.7], "Si": [2.63, 2.68]}, "bader_charge_e": -0.06, "largest_move_of_a_film_atom_Å": 0.2, "it_and_its_neighbours_Å": "B 0.00 0.00 -0.46; Ru -0.42 1.29 -2.28; Ru -2.20 0.58 -0.20; Ru 0.55 -1.43 -2.16; Ru 1.39 1.83 -0.19; Ru -1.38 -2.18 -0.19; Si -1.87 -0.82 -2.13; Si 2.03 0.56 -2.11; Ru 2.56 -0.81 -0.18"}}, {"site_under_the_outermost_atoms_Å": 2.1, "the_guest_lies": "in the site", "formation_energy_eV": {"rev-vdW-DF2": 0.51, "RPBE": 0.77, "BEEF-vdW": 0.76, "r²SCAN+rVV10": 0.75, "range": "0.26 eV, 37% of their mean size", "signs": "agree"}, "energy_over_that_at_4.2_Å_eV": {"rev-vdW-DF2": -0.08, "RPBE": -0.04, "BEEF-vdW": -0.05, "r²SCAN+rVV10": 0.01, "range": "0.09 eV, of values near zero", "signs": "too near zero to tell"}, "in_rev-vdW-DF2": {"move_off_the_site_Å": 0.49, "height_over_the_clean_face's_outermost_atoms_Å": -1.8, "nearest_neighbours_Å": {"Ru": [2.09, 2.2, 2.23, 2.24]}, "bader_charge_e": 0.13, "largest_move_of_a_film_atom_Å": 0.27, "it_and_its_neighbours_Å": "B 0.00 0.00 -1.80; Ru 0.41 -1.17 -0.12; Ru -0.55 1.52 -0.31; Ru 2.18 -0.30 -2.18; Ru -1.51 -1.61 -2.18"}}, {"site_under_the_outermost_atoms_Å": 4.2, "the_guest_lies": "in the site", "formation_energy_eV": {"rev-vdW-DF2": 0.59, "RPBE": 0.81, "BEEF-vdW": 0.81, "r²SCAN+rVV10": 0.74, "range": "0.22 eV, 30% of their mean size", "signs": "agree"}, "in_rev-vdW-DF2": {"move_off_the_site_Å": 0.76, "height_over_the_clean_face's_outermost_atoms_Å": -3.72, "nearest_neighbours_Å": {"Ru": [2.12, 2.13, 2.15, 2.17], "Si": [2.27]}, "bader_charge_e": 0.0, "largest_move_of_a_film_atom_Å": 0.08, "it_and_its_neighbours_Å": "B 0.00 0.00 -3.72; Ru 0.04 1.55 -2.27; Ru 1.01 -1.18 -2.26; Ru -0.92 -1.86 -4.28; Ru -1.90 0.88 -4.28; Si -1.47 -0.51 -2.07"}}], "run_times": ["rev-vdW-DF2 single points on a crystal at several volumes in VASP, 2 runs (2 atoms): 370 to 395 s each on 16 vCPUs (AMD EPYC).", "RPBE single points on a crystal at several volumes in VASP, 2 runs (2 atoms): 23 to 31 s each on 16 vCPUs (AMD EPYC).", "BEEF-vdW single points on a crystal at several volumes in VASP, 2 runs (2 atoms): 395 to 431 s each on 16 vCPUs (AMD EPYC).", "r²SCAN+rVV10 single points on a crystal at several volumes in VASP, 2 runs (2 atoms): 89 to 367 s each on 16 vCPUs (AMD EPYC).", "a search with the learned potential PET-MAD, 4 runs (72 atoms): 60 to 87 s each on 16 vCPUs (AMD EPYC).", "rev-vdW-DF2 relaxation of a slab in VASP, with the learned potential PET-MAD choosing the steps, 8 runs (72 atoms): 646 to 2,192 s each on 16 vCPUs (AMD EPYC, Intel Xeon).", "rev-vdW-DF2 single point on a slab in VASP, with Bader's charges by critic2, 5 runs (72 atoms): 616 to 985 s each on 16 vCPUs (AMD EPYC).", "RPBE, BEEF-vdW and r²SCAN+rVV10 single points on a slab in VASP, 4 runs (72 atoms): 2,127 to 2,927 s each on 16 vCPUs (AMD EPYC, Intel Xeon).", "rev-vdW-DF2 test for spin in VASP, 4 runs (72 atoms): 1,808 to 4,299 s each on 16 vCPUs (AMD EPYC, Intel Xeon).", "rev-vdW-DF2 relaxation of a molecule, and its single points in four functionals, in VASP, 2 runs (2 to 4 atoms): 132 to 462 s each on 16 vCPUs (AMD EPYC)."]}